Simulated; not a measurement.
{"material": "AlN with Sr on 8.33% of the cation sites and Si on 8.33% of the cation sites, stress-free", "series": ["AlN with 4 X on cation sites and 4 Si on cation sites, in a cell of 48 formula units, stress-free: the element X changes", "AlN with 4 Sr on cation sites and 4 X on cation sites, in a cell of 48 formula units, stress-free: the element X changes", "AlN with n Sr on cation sites and n Si on cation sites, in a cell of 48 formula units, stress-free: the number n changes"], "method": "Plane-wave PAW DFT in our DFT code, with static nuclei, in a neutral periodic cell of 48 formula units, Al40Sr4Si4N48. Structures were searched with the learned potential PET-MAD, which also proposed the steps, and relaxed on r²SCAN+rVV10's forces at the k-point (¼, ¼, ¼). Values in r²SCAN, PBEsol and LDA are each relaxed again in that functional, on its own lattice, and HSE06's are single points on the r²SCAN+rVV10 structures. Energies, gaps and charges are taken on four k-points that include Γ, after a search for lower electronic states, which also tries spin in the main method, and in the others if the gap is narrow. A gap is between the last filled and the first empty level there, a defect's included. The smooth cutoff is centred at 570 eV, or 510 eV in HSE06. The cell's size and c/a are free, and it keeps its hexagonal shape. The cations are in one fixed quasi-random arrangement. Coordinations are Hoppe's effective ones, with their weighted bond lengths. The dopants' and vacancies' sites aren't searched again in the reversed state, so it can differ in energy. Uniform reversal is a climbing elastic band on which the columns of atoms along c are held in step. The atoms are otherwise free. A barrier is its top over the starting state. That top wasn't tested for a second unstable direction, so a lower way may lie beside it. The polarisation is half the charge that a reversal moves along c, by Berry phases. Those phases, and the images' and the reversed state's energies, are at (¼, ¼, ¼). The steepest slope is the field along c at which the band's own path would run downhill throughout. Nothing is relaxed in a field, so it only estimates the intrinsic coercive field. Real films switch by nuclei and moving walls, at lower fields. The free path holds no atoms, and its barrier depends on the cell's size. It was searched with PET-MAD, on which its way between the saddles rests. The other methods have only the saddle that is highest in the main one.", "known_errors": ["The checks against measurements give mean differences, for r²SCAN+rVV10 unless another method is named. Our marks were set beforehand. A value's is in brackets, and changes between compositions or stresses have to be within 50% of their size, with 80% going the right way.", "The polarisation, against the remanent one of AlScN, AlBN, AlYN, AlGdN, GaScN and ZnMgO films: 7% off on 15 values (mark 10%); the changes are 37% off; 6 of 6 go the right way. This met our marks.", "The steepest slope of a uniform reversal's energy against its polarisation, in stress-free cells, against alloy films' coercive fields: 4.0 times as large on 9 values (mark 50%). This missed our marks. In clamped AlScN it's 6 times. Films switch by nuclei and moving walls.", "That slope's relative changes, against those of coercive fields: the changes are 39% off; 12 of 14 go the right way. This met our marks.", "Barriers have no measured values. Other dopants weren't checked, nor the effects of vacancies.", "VASP's r²SCAN+rVV10 differs by 1% on 6 barriers (of 228 meV per formula unit on average).", "In undoped crystals, on 24 barriers (of 409 meV per formula unit on average), the differences from the RPA are 3% for r²SCAN+rVV10, 4% for r²SCAN, 8% for PBEsol, 4% for LDA and 2% for HSE06.", "The free path is searched twice, the second time harder, and the lower sound one is kept. ", "Our DFT code warns that the Berry phases' mesh is coarse, but 2×2×4 k-points changed 7 polarisations by 0.2% at most.", "Another quasi-random arrangement of the dopants changed 12 uniform barriers by 4% on average, and 19 meV per formula unit at most."], "starting_state": {"r²SCAN+rVV10": {"a_A": 3.154, "c_A": 5.076, "c_over_a": 1.609, "mean_u": 0.3812, "least_and_most_buckling_of_a_column_A": [0.28, 0.76], "volume_per_cation_site_A3": 21.86, "by_element": {"Al": {"coordination": 3.9, "bond_A": 1.897, "bader_charge_e": 2.49}, "Sr": {"coordination": 4.1, "bond_A": 2.344, "bader_charge_e": 1.4}, "Si": {"coordination": 3.9, "bond_A": 1.789, "bader_charge_e": 3.12}, "N": {"coordination": 3.6, "bond_A": 1.886, "bader_charge_e": -2.45}}}, "gap_eV": {"r²SCAN+rVV10": 3.34, "HSE06": 4.12}}, "uniform_reversal": {"by the layered hexagonal structure": {"motion": "Each buckled layer flattens, and buckles the other way.", "barrier_meV_per_formula_unit": {"r²SCAN+rVV10": 320.8, "r²SCAN": 329.8, "PBEsol": 268.4, "LDA": 269.9, "HSE06": 313.9}, "polarisation_uC_per_cm2": {"r²SCAN+rVV10": 131.5, "r²SCAN": 131.1, "PBEsol": 130.5, "LDA": 132.5}, "steepest_slope_as_a_field_there_and_back_MV_per_cm": {"r²SCAN+rVV10": [37.9, 38.5], "r²SCAN": [39.0, 39.6], "PBEsol": [32.8, 33.3], "LDA": [33.4, 33.9]}, "reversed_state's_energy_meV_per_formula_unit": {"r²SCAN+rVV10": 1.2, "r²SCAN": 1.2, "PBEsol": 1.3, "LDA": 1.4}, "r²SCAN+rVV10": {"anions'_mean_travel_against_the_cations_A": 1.208, "effective_charge_of_an_anion_over_that_travel_e": -2.97, "images": {"charge_switched_uC_per_cm2": [0.0, 6.0, 16.0, 31.8, 55.9, 90.1, 135.6, 178.1, 210.1, 232.6, 247.3, 257.1, 263.0], "energy_meV_per_formula_unit": [0.0, 17.9, 68.9, 147.0, 236.2, 302.1, 320.9, 299.8, 231.2, 143.9, 69.2, 18.9, 1.2], "largest_force_left_eV_per_A": 0.04}}, "top": {"r²SCAN+rVV10": {"a_A": 3.36, "c_A": 4.256, "c_over_a": 1.266, "mean_u": 0.5038, "least_and_most_buckling_of_a_column_A": [-0.04, 0.03], "volume_per_cation_site_A3": 20.81, "by_element": {"Al": {"coordination": 4.3, "bond_A": 1.949, "bader_charge_e": 2.51}, "Sr": {"coordination": 4.9, "bond_A": 2.303, "bader_charge_e": 1.36}, "Si": {"coordination": 4.7, "bond_A": 1.87, "bader_charge_e": 3.12}, "N": {"coordination": 4.1, "bond_A": 1.942, "bader_charge_e": -2.46}}}, "gap_eV": {"r²SCAN+rVV10": 3.12, "HSE06": 3.84}}}}, "lowest_free_path_found": {"search": "PET-MAD relaxed 10 paths, towards 1 reversed state. The one that was kept, by its r²SCAN+rVV10 top, began as the route by the layered hexagonal structure, taken by single columns. It has 20 high summits in PET-MAD, of which r²SCAN+rVV10 refined 1.", "barrier_meV_per_formula_unit": {"r²SCAN+rVV10": 79.7, "r²SCAN": 77.0, "PBEsol": 75.1, "LDA": 77.7, "HSE06": 76.0}, "r²SCAN+rVV10": {"barrier_eV_per_cell": 3.83, "barrier_over_the_lowest_uniform_one": 0.25, "columns_at_the_top": {"under a fifth of the way": 10, "on their way": 1, "over four fifths of the way": 13}}, "top": {"r²SCAN+rVV10": {"a_A": 3.165, "c_A": 5.116, "c_over_a": 1.616, "mean_u": 0.5127, "least_and_most_buckling_of_a_column_A": [-0.71, 0.76], "volume_per_cation_site_A3": 22.19, "by_element": {"Al": {"coordination": 3.9, "bond_A": 1.894, "bader_charge_e": 2.49}, "Sr": {"coordination": 4.1, "bond_A": 2.362, "bader_charge_e": 1.41}, "Si": {"coordination": 4.0, "bond_A": 1.807, "bader_charge_e": 3.12}, "N": {"coordination": 3.6, "bond_A": 1.885, "bader_charge_e": -2.45}}}, "gap_eV": {"r²SCAN+rVV10": 2.78, "HSE06": 3.58}}}, "changes": {"from": "AlN, stress-free", "the barrier to uniform reversal by the layered hexagonal structure, in meV per formula unit": {"r²SCAN+rVV10": 94.6, "r²SCAN": 95.0, "PBEsol": 73.9, "LDA": 75.8, "HSE06": 90.3, "methods_agree_on_the_sign": "yes"}, "the barrier on the lowest free path found, in meV per formula unit": {"r²SCAN+rVV10": -15.3, "r²SCAN": -14.4, "PBEsol": -17.4, "LDA": -18.3, "HSE06": -16.0, "methods_agree_on_the_sign": "yes"}, "the polarisation that reverses by the layered hexagonal structure, in μC/cm²": {"r²SCAN+rVV10": -3.5, "r²SCAN": -3.6, "PBEsol": -3.3, "LDA": -3.5, "methods_agree_on_the_sign": "yes"}}, "r²SCAN+rVV10_structure_at_the_top_by_the_layered_hexagonal_structure": {"cell_A": [[10.081, 0.0, 0.0], [0.0, 11.641, 0.0], [0.0, 0.0, 8.512]], "fractional_positions": {"Al": "0.0010 0.0006 0.9757; 0.1610 0.2491 0.9716; 0.9970 0.1701 0.2187; 0.1602 0.4141 0.2170; 0.9955 0.0013 0.4630; 0.1612 0.2549 0.4664; 0.9955 0.1675 0.7192; 0.1561 0.4091 0.7210; 0.0020 0.5000 0.9672; 0.1572 0.7515 0.9769; 0.9979 0.6600 0.2201; 0.1622 0.9181 0.2184; 0.9997 0.5003 0.4706; 0.1533 0.7482 0.4654; 0.9948 0.6647 0.7194; 0.1535 0.9183 0.7228; 0.3275 0.9913 0.9736; 0.4967 0.2526 0.9789; 0.3271 0.1714 0.2117; 0.4941 0.4197 0.2179; 0.4955 0.2523 0.4594; 0.3281 0.1647 0.7297; 0.3264 0.4971 0.9625; 0.5057 0.7409 0.9833; 0.5006 0.9183 0.2211; 0.5149 0.7405 0.4578; 0.5104 0.9139 0.7167; 0.8345 0.2582 0.9669; 0.6672 0.1774 0.2263; 0.6746 0.9959 0.4663; 0.8341 0.2540 0.4698; 0.6678 0.1671 0.7093; 0.8411 0.4193 0.7188; 0.6748 0.5020 0.9725; 0.8414 0.7473 0.9724; 0.8363 0.9171 0.2213; 0.6751 0.5027 0.4669; 0.8381 0.7507 0.4657; 0.6852 0.6720 0.7202; 0.8409 0.9148 0.7148", "Sr": "0.3349 0.0027 0.4718; 0.5101 0.4109 0.7175; 0.3347 0.6811 0.7206; 0.6658 0.0062 0.9700", "Si": "0.3294 0.6561 0.2199; 0.3236 0.4971 0.4717; 0.8394 0.4179 0.2195; 0.6765 0.6601 0.2199", "N": "0.9970 0.0064 0.2214; 0.1594 0.2523 0.2158; 0.9973 0.1694 0.4682; 0.1639 0.4207 0.4616; 0.9969 0.0067 0.7208; 0.1577 0.2479 0.7260; 0.9928 0.1683 0.9734; 0.1639 0.4167 0.9745; 0.9918 0.4937 0.2220; 0.1713 0.7402 0.2200; 0.9965 0.6604 0.4629; 0.1388 0.9036 0.4616; 0.0008 0.4990 0.7200; 0.1330 0.7628 0.7261; 0.9992 0.6599 0.9805; 0.1588 0.9143 0.9836; 0.3296 0.0044 0.2034; 0.4953 0.2533 0.2211; 0.3267 0.1985 0.4713; 0.4960 0.4308 0.4461; 0.3298 0.9914 0.7499; 0.4980 0.2175 0.7221; 0.3282 0.1719 0.9748; 0.4967 0.4281 0.9980; 0.3204 0.5015 0.2379; 0.5057 0.7184 0.2227; 0.3305 0.6585 0.4432; 0.5260 0.8956 0.4515; 0.3058 0.4885 0.6997; 0.5404 0.7589 0.7250; 0.3297 0.6589 0.0021; 0.4773 0.8945 0.9914; 0.6727 0.0075 0.2387; 0.8371 0.2660 0.2254; 0.6674 0.1776 0.4613; 0.8364 0.4185 0.4608; 0.6749 0.0018 0.6899; 0.8330 0.2565 0.7160; 0.6686 0.2029 0.9771; 0.8400 0.4204 0.9816; 0.6870 0.5012 0.2200; 0.8287 0.7437 0.2241; 0.6779 0.6618 0.4500; 0.8395 0.9125 0.4646; 0.7013 0.5174 0.7236; 0.8400 0.7511 0.7181; 0.6759 0.6648 0.9942; 0.8591 0.9018 0.9759"}}, "run_times": ["one route's r²SCAN+rVV10 relaxations and elastic bands in our DFT code, with starts and steps from PET-MAD (96 atoms): 697 s on 4 vCPUs (AMD EPYC).", "a search for paths with PET-MAD, and its r²SCAN+rVV10 saddles in our DFT code (96 atoms): 3,212 s on 8 vCPUs (AMD EPYC).", "a search for paths with PET-MAD, and its r²SCAN+rVV10 saddles in our DFT code (96 atoms): 4,361 s on 16 vCPUs (AMD EPYC).", "r²SCAN+rVV10 single points in our DFT code, with a search for lower electronic states and Bader charges (96 atoms): 260 s on 8 vCPUs (AMD EPYC).", "the phases, bands and saddle relaxed again in r²SCAN, in our DFT code, with steps from PET-MAD (96 atoms): 541 s on 8 vCPUs (AMD EPYC 9755).", "r²SCAN single points in our DFT code, with a search for lower electronic states (96 atoms): 92 s on 8 vCPUs (AMD EPYC 9755).", "the phases, bands and saddle relaxed again in PBEsol, in our DFT code, with steps from PET-MAD (96 atoms): 321 s on 8 vCPUs (AMD EPYC 9755).", "PBEsol single points in our DFT code, with a search for lower electronic states (96 atoms): 70 s on 8 vCPUs (AMD EPYC 9755).", "the phases, bands and saddle relaxed again in LDA, in our DFT code, with steps from PET-MAD (96 atoms): 297 s on 8 vCPUs (AMD EPYC 9755).", "LDA single points in our DFT code, with a search for lower electronic states (96 atoms): 69 s on 8 vCPUs (AMD EPYC 9755).", "HSE06 single points in our DFT code, with a search for lower electronic states (96 atoms): 31 s on one H100.", "r²SCAN+rVV10 single points in our DFT code, with a search for lower electronic states and Berry phases (96 atoms): 96 s on 8 vCPUs (AMD EPYC).", "r²SCAN single points in our DFT code, with a search for lower electronic states and Berry phases (96 atoms): 155 s on 8 vCPUs (AMD EPYC 9755).", "PBEsol single points in our DFT code, with a search for lower electronic states and Berry phases (96 atoms): 115 s on 8 vCPUs (AMD EPYC 9755).", "LDA single points in our DFT code, with a search for lower electronic states and Berry phases (96 atoms): 92 s on 8 vCPUs (AMD EPYC 9755)."]}